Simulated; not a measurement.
{"formula": "VO2", "space_group": "P-1", "property": "Bader charges", "method": {"name": "r²SCAN+U (U = 1 eV on V), with Bader's analysis of the density", "program": "our DFT code", "known_error": "In our tests on over 100 crystals, our DFT code's and VASP's mean charges of an element differed by 0.01 e in the median, and by about 0.3 e at most, in perchlorates, where our DFT code's match a calculation with all the electrons."}, "notes": ["Sites are numbered by element in the order of the structure's list, and are given only where an element's atoms differ by 0.05 e or more.", "A Bader charge is not an oxidation state: in a salt it's usually smaller, and in an alloy it also counts how the atoms share the space.", "Our own script averages the atoms' charges, and gives any maximum of the density on a bond between two like atoms of a non-metal or metalloid to those atoms.", "The remaining notes are on the crystal's structure and ground state.", "In our tests on oxides, the gap in r²SCAN with a U missed measured ones by 0.5 eV on average, and was about as often too wide as too narrow.", "r²SCAN+U can choose the wrong magnetic order, or give one to a crystal that really has none."], "caution": "The crystal's structure or ground state is in some doubt; see the notes after the results.", "structure": {"cell": {"a": 4.871, "b": 5.202, "c": 5.893, "alpha": 90.4, "beta": 72.68, "gamma": 81.96}, "sites": [["V", "2i", 0.0187, 0.2447, 0.3624], ["V", "2i", 0.36, 0.1929, 0.7783], ["O", "2i", 0.2098, 0.3853, 0.5842], ["O", "2i", 0.2324, 0.9114, 0.7907], ["O", "2i", 0.2593, 0.8814, 0.3419], ["O", "2i", 0.2585, 0.3275, 0.0594]], "relaxed_in": "r²SCAN+U (U = 1 eV on V)", "starting_structure": "a calculated one from the Alexandria database"}, "values": {"mean_charges_e": {"V": 2.16, "O": -1.08}, "charges_of_unlike_sites_e": {"V1": 2.03, "V2": 2.3, "O1": -1.16, "O2": -0.99, "O3": -1.16, "O4": -1.02}, "mean_basin_volumes_Å3": {"V": 7.7, "O": 13.8}}, "ground_state": {"method": "r²SCAN+U", "program": "our DFT code", "energy_above_hull_meV_per_atom": 30, "magnetic_order": "antiferromagnetic"}, "notes_on_the_results": {"notes": ["The remaining notes are on the crystal's structure and ground state.", "The crystal lies 30 meV per atom above another structure of this formula, one from our own calculations in space group P2_1/c.", "Another structure of this formula, a measured one (COD 3000344) in space group P2_1/c, lies 21 meV per atom below the crystal."]}, "run_times": {"this_property": ["Our DFT code, r²SCAN+U single point with Bader charges (24 atoms, 162 k-points, spin-polarised): 53 s on 16 vCPUs (AMD EPYC)."]}}